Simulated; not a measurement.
{"formula": "MnZrSe4", "space_group": "P2/m", "property": "plasma frequency and Fermi velocity", "method": {"name": "r²SCAN+rVV10", "program": "The DFT code and BoltzTraP2 26.3.1", "known_error": "In our tests on 28 metals, its plasma frequencies missed the measured ones by 13% in the median and were mostly too high, most of all in the magnets Fe and FeSn, at 1.7 and 2.6 times the measured."}, "notes": ["BoltzTraP2 interpolated the bands from 1482 irreducible k-points. The sums over the Fermi surface are at 300 K, without spin–orbit coupling. The plasma frequency is Drude's, unscreened. All electrons are taken to have one mean free path λ, which isn't calculated. Correlations that make electrons heavier are left out.", "These are the figures of the magnetic order that is given, and can change much with that order.", "The remaining notes are on the crystal's structure and ground state.", "r²SCAN+rVV10 can give a metal moments that are too large, or that the real one lacks, and can choose the wrong order."], "caution": "Some of these results are doubtful; see the notes after them.", "values": {"plasma_frequency_eV": 0.32, "rms_fermi_velocity_1e5_m_per_s": 1.73, "resistivity_times_mean_free_path_1e-16_ohm_m2": 973, "lowest_plasma_frequency_eV": 0.16, "highest_plasma_frequency_eV": 0.41, "resistivity_times_mean_free_path_along_best_axis_1e-16_ohm_m2": 615, "resistivity_times_mean_free_path_along_worst_axis_1e-16_ohm_m2": null}, "structure": {"cell": {"a": 6.282, "b": 3.687, "c": 6.054, "beta": 90.74}, "sites": [["Mn", "1a", 0, 0, 0], ["Zr", "1e", 0.5, 0.5, 0], ["Se", "2m", 0.315, 0, 0.7414], ["Se", "2n", 0.1468, 0.5, 0.2411]], "relaxed_in": "r²SCAN+rVV10", "starting_structure": "a calculated one from the Alexandria database"}, "ground_state": {"method": "r²SCAN+rVV10", "program": "dft", "energy_above_hull_meV_per_atom": 79, "magnetic_order": "antiferromagnetic", "kind_of_order_is_decided_in_this_method": false}, "notes_on_the_results": {"notes": ["The plasma frequency is 0.41 eV at 4° from a, 0.32 along b and 0.16 at 4° from the normal to the ab plane, with a root mean square of 0.32. On their own k-mesh, these sums have 0.030 states per eV and atom at the Fermi level.", "The resistivity times λ is 615 × 10⁻¹⁶ Ω m² at 3° from a, 889 along b and 3000 at 3° from the normal to the ab plane, with a harmonic mean of 973. A product of over 999 isn't given as a value, since it is only rough, and the k-mesh's noise can make it far too low.", "A plasma frequency under 0.2 eV may be mostly the k-mesh's noise.", "In this method it has few carriers, whose number rests on a slight overlap of the bands, so these figures are only rough.", "The remaining notes are on the crystal's structure and ground state.", "The magnetic order is undecided, since the lowest states are too close to rank with confidence.", "The ground state's bands, in r²SCAN+rVV10, touch or overlap only slightly, and that functional can close a real gap."]}, "run_times": {"this_property": ["r²SCAN+rVV10 single point with band energies, 9 runs (12 atoms, 324 k-points, spin-polarised): from 44 s (bands at 82 k-points) to 2.4 min (bands at 320 k-points) on 16 vCPUs, summing to 11 min.", "BoltzTraP2, band interpolation and Boltzmann transport, 4 runs (12 atoms): from 3 s (10 bands, 82 irreducible k-points) to 10 s (12 bands, 1,482 irreducible k-points) on 4 vCPUs, summing to 20 s.", "Together these used 3.0 vCPU-hours."]}}